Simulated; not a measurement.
{"formula": "Ta4Rh3", "space_group": "P6/mmm", "property": "plasma frequency and Fermi velocity", "method": {"name": "r²SCAN", "program": "The DFT code and BoltzTraP2 26.3.1", "known_error": "In our tests on 28 metals, its plasma frequencies missed the measured ones by 13% in the median and were mostly too high, most of all in the magnets Fe and FeSn, at 1.7 and 2.6 times the measured."}, "notes": ["BoltzTraP2 interpolated the bands from 370 irreducible k-points. The sums over the Fermi surface are at 300 K, without spin–orbit coupling. The plasma frequency is Drude's, unscreened. All electrons are taken to have one mean free path λ, which isn't calculated. Correlations that make electrons heavier are left out."], "values": {"plasma_frequency_eV": 4.2, "rms_fermi_velocity_1e5_m_per_s": 4.1, "resistivity_times_mean_free_path_1e-16_ohm_m2": 13.2, "lowest_plasma_frequency_eV": 3.84, "highest_plasma_frequency_eV": 4.84, "resistivity_times_mean_free_path_along_best_axis_1e-16_ohm_m2": 10.4, "resistivity_times_mean_free_path_along_worst_axis_1e-16_ohm_m2": 15.2}, "structure": {"cell": {"a": 5.14, "c": 4.943}, "sites": [["Ta", "2c", "1/3", "2/3", 0], ["Ta", "2e", 0, 0, 0.248], ["Rh", "3g", 0.5, 0, 0.5]], "relaxed_in": "r²SCAN", "starting_structure": "a calculated one from the Alexandria database"}, "ground_state": {"method": "r²SCAN", "program": "dft", "energy_above_hull_meV_per_atom": 66, "magnetic_order": "none"}, "notes_on_the_results": {"notes": ["The plasma frequency is 3.84 eV in the ab plane and 4.84 along c, with a root mean square of 4.20. On their own k-mesh, these sums have 0.65 states per eV and atom at the Fermi level.", "The resistivity times λ is 15.2 × 10⁻¹⁶ Ω m² in the ab plane and 10.4 along c, with a harmonic mean of 13.2."]}, "run_times": {"this_property": ["r²SCAN single point with band energies, 2 runs (7 atoms, 8×8×8 k-mesh): 8 s (bands at 72 k-points) and 10 s (bands at 147 k-points) on 4 vCPUs (AMD EPYC).", "r²SCAN single point with band energies, 3 runs (7 atoms, 8×8×8 k-mesh): from 7 s (bands at 370 k-points) to 11 s (bands at 320 k-points) on 16 vCPUs (AMD EPYC), summing to 27 s.", "BoltzTraP2, band interpolation and Boltzmann transport, 3 runs (7 atoms): from 5 s (6 bands, 72 irreducible k-points) to 8 s (6 bands, 370 irreducible k-points) on 4 vCPUs (AMD EPYC), summing to 20 s.", "Together these used 9.7 vCPU-minutes."]}}